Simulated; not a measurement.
{"formula": "CaLaY4", "space_group": "C2/m", "property": "plasma frequency and Fermi velocity", "method": {"name": "r²SCAN", "program": "The DFT code and BoltzTraP2 26.3.1", "known_error": "In our tests on 28 metals, its plasma frequencies missed the measured ones by 13% in the median and were mostly too high, most of all in the magnets Fe and FeSn, at 1.7 and 2.6 times the measured."}, "notes": ["BoltzTraP2 interpolated the bands from 728 irreducible k-points. The sums over the Fermi surface are at 300 K, without spin–orbit coupling. The plasma frequency is Drude's, unscreened. All electrons are taken to have one mean free path λ, which isn't calculated. Correlations that make electrons heavier are left out.", "These are the figures of the magnetic order that is given, and can change much with that order.", "The remaining notes are on the crystal's structure and ground state.", "r²SCAN can give a metal moments that are too large, or that the real one lacks, and can choose the wrong order."], "structure": {"cell": {"a": 18.013, "b": 3.696, "c": 6.418, "beta": 96.76}, "sites": [["Ca", "2a", 0, 0, 0], ["La", "2d", 0, 0.5, 0.5], ["Y", "4i", 0.1692, 0, 0.3932], ["Y", "4i", 0.3286, 0, 0.1114]], "relaxed_in": "r²SCAN", "starting_structure": "a calculated one from the Alexandria database"}, "values": {"plasma_frequency_eV": 1.79, "rms_fermi_velocity_1e5_m_per_s": 2.21, "resistivity_times_mean_free_path_1e-16_ohm_m2": 35.5, "lowest_plasma_frequency_eV": 1.32, "highest_plasma_frequency_eV": 2.27, "resistivity_times_mean_free_path_along_best_axis_1e-16_ohm_m2": 23.4, "resistivity_times_mean_free_path_along_worst_axis_1e-16_ohm_m2": 58.3}, "ground_state": {"method": "r²SCAN", "program": "dft", "energy_above_hull_meV_per_atom": 48, "magnetic_order": "antiferromagnetic"}, "notes_on_the_results": {"notes": ["The plasma frequency is 2.27 eV along b, 1.65 at 31° from [10−1] and 1.32 at 19° from [101], with a root mean square of 1.79. On their own k-mesh, these sums have 0.90 states per eV and atom at the Fermi level.", "The resistivity times λ is 23.4 × 10⁻¹⁶ Ω m² along b, 40.8 at 31° from c and 58.3 at 18° from [101], with a harmonic mean of 35.5."]}, "run_times": {"this_property": ["r²SCAN single point with band energies, 5 runs (6 atoms, 450 k-points, spin-polarised): from 53 s (bands at 266 k-points) to 67 s (bands at 320 k-points) on 16 vCPUs (AMD EPYC), summing to 4.7 min.", "BoltzTraP2, band interpolation and Boltzmann transport, 3 runs (6 atoms, 12 bands): from 4 s (111 irreducible k-points) to 5 s (728 irreducible k-points) on 4 vCPUs (AMD EPYC), summing to 13 s.", "Together these used 76 vCPU-minutes."]}}